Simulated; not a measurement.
{"formula": "FeIr2", "space_group": "C2/m", "property": "plasma frequency and Fermi velocity", "method": {"name": "r²SCAN", "program": "The DFT code and BoltzTraP2 26.3.1", "known_error": "In our tests on 28 metals, its plasma frequencies missed the measured ones by 13% in the median and were mostly too high, most of all in the magnets Fe and FeSn, at 1.7 and 2.6 times the measured."}, "notes": ["BoltzTraP2 interpolated the bands from 2561 irreducible k-points. The sums over the Fermi surface are at 300 K, without spin–orbit coupling. The plasma frequency is Drude's, unscreened. All electrons are taken to have one mean free path λ, which isn't calculated. Correlations that make electrons heavier are left out.", "These are the figures of the magnetic order that is given, and can change much with that order.", "The remaining notes are on the crystal's structure and ground state.", "r²SCAN puts the magnetic metals Cr, Fe and Co too low in energy beside many of their compounds, so one that has been made can seem unstable, most of all where that element is among its competing phases.", "r²SCAN can give a metal moments that are too large, or that the real one lacks, and can choose the wrong order."], "structure": {"cell": {"a": 9.765, "b": 2.714, "c": 6.364, "beta": 104.94}, "sites": [["Fe", "4i", 0.032, 0, 0.3036], ["Ir", "4i", 0.31, 0, 0.3669], ["Ir", "4i", 0.3624, 0, 0.9753]], "relaxed_in": "r²SCAN", "starting_structure": "a calculated one from the Alexandria database"}, "values": {"plasma_frequency_eV": 3.9, "rms_fermi_velocity_1e5_m_per_s": 3.42, "resistivity_times_mean_free_path_1e-16_ohm_m2": 12.2, "lowest_plasma_frequency_eV": 2.3, "highest_plasma_frequency_eV": 5.68, "resistivity_times_mean_free_path_along_best_axis_1e-16_ohm_m2": 6.13, "resistivity_times_mean_free_path_along_worst_axis_1e-16_ohm_m2": 29.7}, "ground_state": {"method": "r²SCAN", "program": "dft", "energy_above_hull_meV_per_atom": 50, "magnetic_order": "antiferromagnetic"}, "notes_on_the_results": {"notes": ["The plasma frequency is 5.68 eV along b, 2.83 at 10° from [101] and 2.30 at 15° from [10−1], with a root mean square of 3.90. On their own k-mesh, these sums have 0.67 states per eV and atom at the Fermi level.", "The resistivity times λ is 6.13 × 10⁻¹⁶ Ω m² along b, 20.1 along [101] and 29.7 at 22° from c, with a harmonic mean of 12.2."]}, "run_times": {"this_property": ["r²SCAN single point with band energies, 14 runs (12 atoms, 540 k-points, spin-polarised): from 34 s (bands at 119 k-points) to 57 s (bands at 427 k-points) on 16 vCPUs (AMD EPYC), summing to 11 min.", "BoltzTraP2, band interpolation and Boltzmann transport, 4 runs (12 atoms, 28 bands): from 6 s (119 irreducible k-points) to 32 s (2,561 irreducible k-points) on 4 vCPUs (AMD EPYC), summing to 53 s.", "Together these used 2.9 vCPU-hours."]}}